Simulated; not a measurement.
{"material": "amorphous Al₀.₉Si₀.₁O₁.₅₅ on GaAs", "family": "amorphous insulators on silicon, germanium and other cubic channels", "design": {"channel": "GaAs", "host": "Al", "guest": "Si", "share": 0.1, "nitrogen": 0}, "what": "one periodic stack of amorphous Al₀.₉Si₀.₁O₁.₅₅ and GaAs(001), with two interfaces", "formula": "Al54Ga48As40O105Si6", "method": "A stack is periodic, with two abrupt interfaces on GaAs(001), and has no native oxide, interlayer, hydrogen or fixed charge. Both of the channel's faces end in Ga. The insulator has just enough extra anions to take the electrons of the faces' cut bonds. The insulator was melted and quenched between the faces by the learned potential PET-MAD, with every mass set to 25 u, under restraints that keep the channel whole, its back bonds free of anions, the anions apart and the film unpolarised. Then r²SCAN relaxed it for up to about eight steps at one k-point, with the channel's inner planes held, and lined up the two sides by the potentials at their atoms. The insulator's edges are medians over 6 cells of the glass alone, which PET-MAD quenched and r²SCAN relaxed. They are from PBE0 with 1/ε∞ of exact exchange, in one snapshot of PET-MAD's zero-point and 300 K vibrations. The channel's edges are HSE06's at r²SCAN's lattice, with the valence edge raised as spin–orbit coupling raises r²SCAN's. The code is our DFT code, but for the channel's lattice and spin–orbit shift and the glass's ε∞, which are VASP's.", "check_against_measurements": {"summary": "This method failed its check, against internal photoemission from one group on 12 channels and photoemission from seven groups on silicon. Between channels, a change in the insulator's conduction edge over the channel's valence edge was 0.68 eV off (root mean square), where 0.5 was allowed and predicting no change gives 0.70. A change of insulator was 0.69 eV off for electrons, against 0.64, and 0.87 for holes, against 0.92. Without silica, both were about twice as far off as predicting no change. Against internal photoemission, the conduction edges of insulators other than silica lay 0.5 eV too low on silicon, on average, and 0.5 eV too high on germanium. Barriers for holes were 0.7 eV too high on average, and Al₂O₃'s and HfO₂'s on silicon 0.9 to 2.3 eV too high. Nine of the alloy channels weren't compared, SiGe among them. The channel's gap, which the barrier for electrons subtracts, is unchecked, as are the density, the permittivity and the bonds.", "properties": {}}, "caveats": ["The potential feels no long-range field, and it sets where the ions near the interface end up, and so the interface's dipole. Melting eight pairs again in r²SCAN moved their mean barriers by up to 0.7 eV, and the standard errors leave that out.", "A stack has a gap if r²SCAN gives it over 0.3 eV at its one k-point. The others are averaged in, and the mean is unsound if they are the majority.", "By our own rule, a cell is partly crystallised if its cations' strongest Bragg peak is over half a perfect crystal's. Glassy ones have 0.15 to 0.4 of it, and some lie between.", "The hybrid's gaps of these glasses can miss those of real films by about 2 eV either way. Silica's is 9.9 eV against a measured 8.9 (Afanas'ev and Stesmans, 2000)."], "against_photoemission": "This very pair wasn't compared. In the check's Al₂O₃ on GaAs, the insulator's conduction edge over the channel's valence edge is 0.12 eV below one group's measured value, and the barrier for holes is 1.19 eV above what follows from that group's gap of the insulator. This design may miss by another amount.", "this_stack": {"electron_barrier_ev": 3.013, "hole_barrier_ev": 3.257, "r2scan_gap_at_one_k_point_ev": 1.714}, "mean_of_all_stacks": {"electron_barrier_ev": 2.33, "hole_barrier_ev": 3.939, "percent_with_a_gap": 100.0}, "partly_crystallised": false, "strongest_bragg_peak_of_the_cations": 0.21, "mean_atom_of_the_channel_faces": {"bonds_to_insulator_anions": 1.938, "bonds_to_insulator_cations": 0.312, "bonds_along_the_face": 0.0, "share_with_under_four_bonds": 0.062}, "largest_force_left_ev_angstrom": 0.065, "quench_ps": 13.8, "structure_from_learned_potential": {"lattice_angstrom": [[11.336, 0.0, 0.0], [0.0, 11.336, 0.0], [0.0, 0.0, 31.749]], "sites_fractional": [["Ga", 0.9913, 0.0055, 0.445], ["Ga", 0.203, 0.2122, 0.4504], ["Ga", 0.9966, 0.493, 0.4412], ["Ga", 0.2795, 0.7945, 0.4581], ["Ga", 0.4843, 0.9867, 0.4383], ["Ga", 0.6995, 0.2268, 0.4501], ["Ga", 0.4826, 0.5051, 0.4401], ["Ga", 0.7744, 0.7756, 0.4457], ["As", 0.1227, 0.3626, 0.4016], ["As", 0.3569, 0.1232, 0.4019], ["As", 0.1281, 0.876, 0.4065], ["As", 0.365, 0.6447, 0.4032], ["As", 0.6156, 0.3755, 0.403], ["As", 0.8602, 0.133, 0.4045], ["As", 0.6248, 0.8674, 0.4003], ["As", 0.8686, 0.6228, 0.4015], ["Ga", 0.9937, 0.247, 0.3572], ["Ga", 0.2437, 0.9952, 0.3568], ["Ga", 0.0027, 0.7467, 0.3591], ["Ga", 0.2478, 0.4997, 0.3586], ["Ga", 0.4912, 0.2459, 0.3576], ["Ga", 0.7481, 0.0007, 0.3576], ["Ga", 0.4984, 0.7467, 0.3559], ["Ga", 0.7471, 0.4987, 0.3568], ["As", 0.125, 0.125, 0.3124], ["As", 0.375, 0.375, 0.3124], ["As", 0.125, 0.625, 0.3124], ["As", 0.375, 0.875, 0.3124], ["As", 0.625, 0.125, 0.3124], ["As", 0.875, 0.375, 0.3124], ["As", 0.625, 0.625, 0.3124], ["As", 0.875, 0.875, 0.3124], ["Ga", 0.0, 0.0, 0.2678], ["Ga", 0.25, 0.25, 0.2678], ["Ga", 0.0, 0.5, 0.2678], ["Ga", 0.25, 0.75, 0.2678], ["Ga", 0.5, 0.0, 0.2678], ["Ga", 0.75, 0.25, 0.2678], ["Ga", 0.5, 0.5, 0.2678], ["Ga", 0.75, 0.75, 0.2678], ["As", 0.125, 0.375, 0.2232], ["As", 0.375, 0.125, 0.2232], ["As", 0.125, 0.875, 0.2232], ["As", 0.375, 0.625, 0.2232], ["As", 0.625, 0.375, 0.2232], ["As", 0.875, 0.125, 0.2232], ["As", 0.625, 0.875, 0.2232], ["As", 0.875, 0.625, 0.2232], ["Ga", 0.0, 0.25, 0.1785], ["Ga", 0.25, 0.0, 0.1785], ["Ga", 0.0, 0.75, 0.1785], ["Ga", 0.25, 0.5, 0.1785], ["Ga", 0.5, 0.25, 0.1785], ["Ga", 0.75, 0.0, 0.1785], ["Ga", 0.5, 0.75, 0.1785], ["Ga", 0.75, 0.5, 0.1785], ["As", 0.125, 0.125, 0.1339], ["As", 0.375, 0.375, 0.1339], ["As", 0.125, 0.625, 0.1339], ["As", 0.375, 0.875, 0.1339], ["As", 0.625, 0.125, 0.1339], ["As", 0.875, 0.375, 0.1339], ["As", 0.625, 0.625, 0.1339], ["As", 0.875, 0.875, 0.1339], ["Ga", 0.9981, 0.0094, 0.0899], ["Ga", 0.2459, 0.2517, 0.0874], ["Ga", 1.0, 0.5009, 0.0885], ["Ga", 0.2505, 0.7493, 0.0894], ["Ga", 0.5038, 0.0004, 0.0883], ["Ga", 0.7565, 0.2445, 0.0879], ["Ga", 0.4986, 0.5051, 0.0896], ["Ga", 0.7459, 0.7492, 0.0887], ["As", 0.1234, 0.3819, 0.039], ["As", 0.3806, 0.1312, 0.0441], ["As", 0.1346, 0.8925, 0.0503], ["As", 0.3717, 0.6232, 0.0419], ["As", 0.6336, 0.3833, 0.0482], ["As", 0.8897, 0.1313, 0.0383], ["As", 0.6341, 0.8808, 0.0408], ["As", 0.8681, 0.6198, 0.0455], ["Ga", 0.9823, 0.2944, 0.987], ["Ga", 0.2586, 0.0026, 0.0009], ["Ga", 0.0019, 0.7619, 0.0162], ["Ga", 0.267, 0.4847, 0.9935], ["Ga", 0.5001, 0.2757, 0.006], ["Ga", 0.7904, 0.9804, 0.9955], ["Ga", 0.4757, 0.7759, 0.0035], ["Ga", 0.7523, 0.4911, 0.9967], ["O", 0.1708, 0.7739, 0.6847], ["Al", 0.5336, 0.916, 0.631], ["O", 0.9208, 0.8015, 0.7986], ["O", 0.9942, 0.992, 0.9096], ["Al", 0.6762, 0.6445, 0.8254], ["O", 0.7156, 0.8319, 0.9342], ["Al", 0.4792, 0.6218, 0.6601], ["O", 0.964, 0.4389, 0.8661], ["O", 0.9025, 0.1765, 0.7467], ["Si", 0.1394, 0.8967, 0.7238], ["O", 0.4411, 0.4971, 0.4923], ["O", 0.7392, 0.6387, 0.7548], ["Al", 0.2302, 0.3064, 0.7803], ["Al", 0.0951, 0.7432, 0.6377], ["O", 0.123, 0.9122, 0.8431], ["O", 0.2757, 0.1397, 0.6587], ["O", 0.4299, 0.5834, 0.8245], ["O", 0.5815, 0.0999, 0.4626], ["Al", 0.1619, 0.9433, 0.8983], ["Al", 0.8253, 0.7781, 0.6237], ["O", 0.6439, 0.4834, 0.8209], ["Al", 0.4075, 0.5943, 0.7708], ["Al", 0.7323, 0.253, 0.9359], ["Al", 0.345, 0.5736, 0.5248], ["Al", 0.9453, 0.0202, 0.7368], ["Al", 0.3681, 0.7666, 0.5945], ["Al", 0.1858, 0.1863, 0.9218], ["Al", 0.0395, 0.4544, 0.7352], ["O", 0.1503, 0.7817, 0.7578], ["O", 0.8051, 0.1435, 0.6003], ["O", 0.6303, 0.8444, 0.7276], ["Al", 0.6755, 0.9678, 0.9136], ["Al", 0.6377, 0.7011, 0.9303], ["Al", 0.3545, 0.064, 0.6965], ["O", 0.8382, 0.6576, 0.5899], ["O", 0.9089, 0.8638, 0.9801], ["Al", 0.4549, 0.3109, 0.7302], ["Al", 0.8707, 0.831, 0.5181], ["O", 0.0177, 0.5844, 0.9171], ["O", 0.398, 0.9088, 0.4807], ["Al", 0.0993, 0.451, 0.9023], ["O", 0.6429, 0.0199, 0.5374], ["O", 0.749, 0.2039, 0.683], ["O", 0.4043, 0.6499, 0.5645], ["O", 0.9969, 0.4215, 0.496], ["O", 0.9616, 0.3929, 0.603], ["O", 0.3981, 0.7309, 0.7403], ["O", 0.1073, 0.5926, 0.4658], ["Al", 0.7142, 0.7339, 0.7066], ["O", 0.0874, 0.1091, 0.4754], ["Al", 0.944, 0.2157, 0.5982], ["O", 0.3795, 0.9024, 0.9799], ["Al", 0.0529, 0.4384, 0.6516], ["O", 0.4889, 0.7541, 0.9422], ["Al", 0.8369, 0.2869, 0.7133], ["O", 0.5514, 0.2768, 0.7743], ["O", 0.8265, 0.3473, 0.9715], ["O", 0.7783, 0.9763, 0.8695], ["O", 0.6189, 0.3137, 0.6207], ["O", 0.0255, 0.9477, 0.6975], ["O", 0.8303, 0.6102, 0.8305], ["O", 0.7749, 0.7253, 0.4991], ["O", 0.7393, 0.3973, 0.7402], ["Si", 0.4228, 0.8858, 0.9291], ["O", 0.3006, 0.3497, 0.7341], ["O", 0.0482, 0.1917, 0.6377], ["Al", 0.3422, 0.2517, 0.5499], ["O", 0.1741, 0.1062, 0.8736], ["O", 0.2667, 0.9602, 0.7226], ["Al", 0.1379, 0.7427, 0.5446], ["Al", 0.5086, 0.116, 0.7856], ["O", 0.0137, 0.0995, 0.5623], ["Al", 0.4693, 0.8691, 0.7289], ["O", 0.3214, 0.246, 0.9035], ["O", 0.9845, 0.8433, 0.618], ["O", 0.1058, 0.8073, 0.9266], ["O", 0.995, 0.5761, 0.763], ["O", 0.204, 0.7635, 0.5953], ["Al", 0.6631, 0.9327, 0.7749], ["O", 0.6005, 0.061, 0.6203], ["O", 0.246, 0.2331, 0.5057], ["O", 0.3099, 0.8893, 0.9005], ["O", 0.0471, 0.6065, 0.5467], ["O", 0.1954, 0.3587, 0.6441], ["Al", 0.61, 0.4781, 0.8765], ["O", 0.434, 0.3527, 0.6727], ["O", 0.0437, 0.591, 0.632], ["Si", 0.4958, 0.3789, 0.6239], ["Al", 0.7182, 0.0014, 0.5854], ["O", 0.5709, 0.2622, 0.9493], ["Al", 0.3097, 0.1869, 0.8465], ["O", 0.8963, 0.7669, 0.8835], ["O", 0.4657, 0.4335, 0.8896], ["O", 0.3308, 0.336, 0.8217], ["O", 0.6675, 0.5793, 0.9612], ["O", 0.1418, 0.5015, 0.6982], ["O", 0.7141, 0.3763, 0.8947], ["O", 0.9536, 0.3834, 0.6962], ["Al", 0.8229, 0.8429, 0.8413], ["Si", 0.1876, 0.2152, 0.6311], ["O", 0.1982, 0.485, 0.8579], ["O", 0.1154, 0.6631, 0.9964], ["O", 0.6865, 0.804, 0.8164], ["O", 0.2188, 0.1992, 0.5804], ["O", 0.0725, 0.6623, 0.8335], ["O", 0.3845, 0.37, 0.9772], ["Si", 0.0993, 0.5152, 0.5096], ["O", 0.2028, 0.1666, 0.8003], ["Al", 0.6493, 0.5224, 0.7291], ["Al", 0.1319, 0.6604, 0.9431], ["Al", 0.673, 0.3551, 0.7903], ["O", 0.8538, 0.2143, 0.8988], ["O", 0.2206, 0.527, 0.9393], ["Al", 0.1016, 0.0579, 0.8183], ["O", 0.5241, 0.9737, 0.9139], ["O", 0.6168, 0.6216, 0.6885], ["O", 0.4307, 0.908, 0.5812], ["O", 0.2501, 0.5769, 0.7694], ["Al", 0.6845, 0.1855, 0.6353], ["O", 0.2543, 0.7178, 0.5082], ["O", 0.6655, 0.0844, 0.7971], ["Al", 0.4369, 0.3235, 0.9271], ["O", 0.7909, 0.2817, 0.8156], ["O", 0.4606, 0.7643, 0.6398], ["Al", 0.1477, 0.1186, 0.5315], ["O", 0.0702, 0.9828, 0.7695], ["O", 0.5054, 0.4882, 0.7456], ["O", 0.4292, 0.1539, 0.7328], ["O", 0.9461, 0.0997, 0.8286], ["O", 0.0867, 0.3065, 0.934], ["Al", 0.2864, 0.4307, 0.6852], ["O", 0.23, 0.9905, 0.5368], ["O", 0.5078, 0.5175, 0.6234], ["O", 0.1914, 0.0604, 0.9532], ["O", 0.6337, 0.6328, 0.8799], ["O", 0.4615, 0.9565, 0.6807], ["Al", 0.355, 0.4685, 0.8495], ["O", 0.8809, 0.9021, 0.467], ["Al", 0.9501, 0.6177, 0.8678], ["O", 0.3407, 0.5803, 0.6845], ["Al", 0.8796, 0.6582, 0.7802], ["Al", 0.1327, 0.5384, 0.8061], ["O", 0.5031, 0.958, 0.7725], ["O", 0.6689, 0.247, 0.5073], ["O", 0.0268, 0.8447, 0.533], ["Al", 0.8973, 0.0763, 0.8805], ["O", 0.8173, 0.9762, 0.7637], ["O", 0.4366, 0.1205, 0.8336], ["Al", 0.8454, 0.3394, 0.8642], ["Al", 0.243, 0.6726, 0.7212], ["Al", 0.9529, 0.8498, 0.9266], ["O", 0.8364, 0.7476, 0.6774], ["O", 0.4122, 0.3385, 0.585], ["Al", 0.078, 0.8059, 0.8067], ["Al", 0.3806, 0.9775, 0.5346], ["O", 0.7364, 0.078, 0.9487], ["O", 0.8399, 0.9255, 0.561], ["O", 0.1021, 0.3932, 0.7813], ["Si", 0.588, 0.1298, 0.5143], ["O", 0.4469, 0.1325, 0.5314], ["Al", 0.948, 0.555, 0.5887], ["Al", 0.9888, 0.9464, 0.5754], ["O", 0.2243, 0.4759, 0.5284], ["O", 0.691, 0.8668, 0.6183], ["Al", 0.8166, 0.1278, 0.7928]]}, "structure_after_r2scan": {"lattice_angstrom": [[11.336, 0.0, 0.0], [0.0, 11.336, 0.0], [0.0, 0.0, 31.749]], "sites_fractional": [["Ga", 0.9891, 0.9914, 0.4479], ["Ga", 0.2028, 0.2053, 0.4483], ["Ga", 0.0004, 0.496, 0.439], ["Ga", 0.2869, 0.7851, 0.4563], ["Ga", 0.486, 0.9848, 0.4376], ["Ga", 0.7027, 0.2217, 0.4505], ["Ga", 0.4979, 0.5093, 0.4394], ["Ga", 0.7792, 0.7765, 0.448], ["As", 0.1229, 0.3595, 0.4005], ["As", 0.3588, 0.1206, 0.401], ["As", 0.1304, 0.8715, 0.4071], ["As", 0.3684, 0.6384, 0.4022], ["As", 0.6203, 0.3709, 0.4028], ["As", 0.862, 0.1252, 0.4062], ["As", 0.6281, 0.8652, 0.4013], ["As", 0.8689, 0.6244, 0.4013], ["Ga", 0.9912, 0.243, 0.3574], ["Ga", 0.2424, 0.9931, 0.3568], ["Ga", 0.004, 0.7469, 0.3592], ["Ga", 0.2472, 0.4973, 0.3582], ["Ga", 0.4919, 0.2455, 0.3574], ["Ga", 0.7477, 0.9995, 0.3578], ["Ga", 0.5004, 0.7474, 0.356], ["Ga", 0.7485, 0.4986, 0.3568], ["As", 0.125, 0.125, 0.3124], ["As", 0.375, 0.375, 0.3124], ["As", 0.125, 0.625, 0.3124], ["As", 0.375, 0.875, 0.3124], ["As", 0.625, 0.125, 0.3124], ["As", 0.875, 0.375, 0.3124], ["As", 0.625, 0.625, 0.3124], ["As", 0.875, 0.875, 0.3124], ["Ga", 0.0, 0.0, 0.2678], ["Ga", 0.25, 0.25, 0.2678], ["Ga", 0.0, 0.5, 0.2678], ["Ga", 0.25, 0.75, 0.2678], ["Ga", 0.5, 0.0, 0.2678], ["Ga", 0.75, 0.25, 0.2678], ["Ga", 0.5, 0.5, 0.2678], ["Ga", 0.75, 0.75, 0.2678], ["As", 0.125, 0.375, 0.2232], ["As", 0.375, 0.125, 0.2232], ["As", 0.125, 0.875, 0.2232], ["As", 0.375, 0.625, 0.2232], ["As", 0.625, 0.375, 0.2232], ["As", 0.875, 0.125, 0.2232], ["As", 0.625, 0.875, 0.2232], ["As", 0.875, 0.625, 0.2232], ["Ga", 0.0, 0.25, 0.1785], ["Ga", 0.25, 0.0, 0.1785], ["Ga", 0.0, 0.75, 0.1785], ["Ga", 0.25, 0.5, 0.1785], ["Ga", 0.5, 0.25, 0.1785], ["Ga", 0.75, 0.0, 0.1785], ["Ga", 0.5, 0.75, 0.1785], ["Ga", 0.75, 0.5, 0.1785], ["As", 0.125, 0.125, 0.1339], ["As", 0.375, 0.375, 0.1339], ["As", 0.125, 0.625, 0.1339], ["As", 0.375, 0.875, 0.1339], ["As", 0.625, 0.125, 0.1339], ["As", 0.875, 0.375, 0.1339], ["As", 0.625, 0.625, 0.1339], ["As", 0.875, 0.875, 0.1339], ["Ga", 0.999, 0.0084, 0.0893], ["Ga", 0.2452, 0.2519, 0.0875], ["Ga", 0.0012, 0.5001, 0.0887], ["Ga", 0.2514, 0.7478, 0.0893], ["Ga", 0.5036, 0.0001, 0.0883], ["Ga", 0.757, 0.244, 0.088], ["Ga", 0.497, 0.5054, 0.0895], ["Ga", 0.7461, 0.7491, 0.0893], ["As", 0.1209, 0.3785, 0.0398], ["As", 0.3788, 0.1301, 0.0443], ["As", 0.1351, 0.8887, 0.0497], ["As", 0.3682, 0.6201, 0.0411], ["As", 0.6329, 0.3831, 0.0493], ["As", 0.8887, 0.131, 0.0386], ["As", 0.6344, 0.8794, 0.0418], ["As", 0.8688, 0.6198, 0.0472], ["Ga", 0.982, 0.2895, 0.9869], ["Ga", 0.2618, 0.9969, 0.0011], ["Ga", 0.9997, 0.7606, 0.0153], ["Ga", 0.2578, 0.4823, 0.9924], ["Ga", 0.4971, 0.2768, 0.0076], ["Ga", 0.7873, 0.9802, 0.9963], ["Ga", 0.4799, 0.7706, 0.005], ["Ga", 0.7558, 0.4897, 0.9989], ["O", 0.1704, 0.7542, 0.6827], ["Al", 0.54, 0.8976, 0.6281], ["O", 0.9383, 0.7897, 0.7944], ["O", 0.99, 0.996, 0.9126], ["Al", 0.6965, 0.6418, 0.8308], ["O", 0.7295, 0.8323, 0.9319], ["Al", 0.4922, 0.606, 0.6575], ["O", 0.9723, 0.3972, 0.8652], ["O", 0.8903, 0.1575, 0.7475], ["Si", 0.1362, 0.8713, 0.7162], ["O", 0.4861, 0.5286, 0.4932], ["O", 0.7705, 0.6357, 0.7462], ["Al", 0.2427, 0.3019, 0.7806], ["Al", 0.0981, 0.7288, 0.6346], ["O", 0.1243, 0.9125, 0.847], ["O", 0.2956, 0.132, 0.651], ["O", 0.4269, 0.5833, 0.828], ["O", 0.5848, 0.0955, 0.4627], ["Al", 0.1593, 0.9374, 0.9019], ["Al", 0.8388, 0.7781, 0.6146], ["O", 0.6518, 0.4847, 0.8235], ["Al", 0.4215, 0.5943, 0.7739], ["Al", 0.7278, 0.2547, 0.938], ["Al", 0.3656, 0.5671, 0.5231], ["Al", 0.9481, 0.0046, 0.7467], ["Al", 0.3718, 0.7502, 0.5946], ["Al", 0.1877, 0.182, 0.9232], ["Al", 0.0492, 0.4428, 0.7342], ["O", 0.1681, 0.7809, 0.7558], ["O", 0.8142, 0.125, 0.6006], ["O", 0.6548, 0.8423, 0.7247], ["Al", 0.6774, 0.9672, 0.9122], ["Al", 0.6473, 0.7022, 0.9321], ["Al", 0.3535, 0.0441, 0.6904], ["O", 0.8753, 0.6665, 0.5743], ["O", 0.9056, 0.8647, 0.9815], ["Al", 0.455, 0.2789, 0.7227], ["Al", 0.8777, 0.7771, 0.5265], ["O", 0.0107, 0.5824, 0.9091], ["O", 0.4007, 0.9046, 0.4795], ["Al", 0.0895, 0.442, 0.8976], ["O", 0.6559, 0.0114, 0.5361], ["O", 0.7451, 0.2086, 0.6809], ["O", 0.3873, 0.6171, 0.572], ["O", 0.0148, 0.4161, 0.4926], ["O", 0.9699, 0.3801, 0.6006], ["O", 0.41, 0.7236, 0.738], ["O", 0.1151, 0.5953, 0.4627], ["Al", 0.7342, 0.7281, 0.7002], ["O", 0.0906, 0.1005, 0.4744], ["Al", 0.9526, 0.1975, 0.5968], ["O", 0.3873, 0.9005, 0.9817], ["Al", 0.057, 0.4258, 0.6505], ["O", 0.4971, 0.7516, 0.944], ["Al", 0.8366, 0.2777, 0.7143], ["O", 0.5447, 0.2706, 0.7682], ["O", 0.8252, 0.3448, 0.9742], ["O", 0.775, 0.9857, 0.8672], ["O", 0.6144, 0.284, 0.6115], ["O", 0.0024, 0.9143, 0.7064], ["O", 0.8488, 0.6032, 0.8289], ["O", 0.7731, 0.7017, 0.4975], ["O", 0.7445, 0.3921, 0.7407], ["Si", 0.4252, 0.8793, 0.9304], ["O", 0.3108, 0.3358, 0.7319], ["O", 0.0586, 0.1752, 0.6358], ["Al", 0.3479, 0.2425, 0.5473], ["O", 0.1772, 0.1064, 0.8748], ["O", 0.2386, 0.9637, 0.7099], ["Al", 0.1568, 0.7288, 0.5434], ["Al", 0.5046, 0.102, 0.7817], ["O", 0.0183, 0.0858, 0.5594], ["Al", 0.4919, 0.8529, 0.7253], ["O", 0.3255, 0.2401, 0.9049], ["O", 1.0, 0.8415, 0.6177], ["O", 0.0908, 0.8023, 0.9275], ["O", 0.0138, 0.568, 0.7623], ["O", 0.2107, 0.7559, 0.5953], ["Al", 0.6638, 0.9221, 0.7757], ["O", 0.6101, 0.0415, 0.6206], ["O", 0.2573, 0.2176, 0.5025], ["O", 0.3064, 0.8771, 0.9048], ["O", 0.083, 0.5838, 0.5456], ["O", 0.201, 0.3469, 0.6421], ["Al", 0.6081, 0.4776, 0.8778], ["O", 0.4412, 0.3385, 0.6691], ["O", 0.0454, 0.5786, 0.6294], ["Si", 0.5029, 0.3644, 0.6196], ["Al", 0.7258, 0.9856, 0.5843], ["O", 0.5685, 0.2622, 0.9519], ["Al", 0.3156, 0.1829, 0.8471], ["O", 0.9, 0.7892, 0.8762], ["O", 0.464, 0.4337, 0.8917], ["O", 0.3397, 0.333, 0.8232], ["O", 0.6731, 0.5873, 0.9662], ["O", 0.1478, 0.4874, 0.6955], ["O", 0.7102, 0.3764, 0.8972], ["O", 0.9594, 0.3689, 0.6965], ["Al", 0.8355, 0.8657, 0.8305], ["Si", 0.1964, 0.2053, 0.6276], ["O", 0.1967, 0.4812, 0.8562], ["O", 0.0998, 0.6503, 0.9943], ["O", 0.6971, 0.7948, 0.8146], ["O", 0.2203, 0.1947, 0.5764], ["O", 0.0941, 0.6708, 0.8305], ["O", 0.3807, 0.3696, 0.9787], ["Si", 0.1233, 0.5053, 0.5033], ["O", 0.2088, 0.1646, 0.8015], ["Al", 0.667, 0.5251, 0.7283], ["Al", 0.1182, 0.6526, 0.9409], ["Al", 0.6578, 0.359, 0.7881], ["O", 0.8419, 0.2108, 0.9015], ["O", 0.2084, 0.5202, 0.9383], ["Al", 0.1044, 0.0629, 0.8233], ["O", 0.5254, 0.9648, 0.9127], ["O", 0.6259, 0.6196, 0.687], ["O", 0.4362, 0.8891, 0.5787], ["O", 0.2646, 0.5703, 0.7669], ["Al", 0.6898, 0.1704, 0.6334], ["O", 0.276, 0.7101, 0.508], ["O", 0.6603, 0.0795, 0.7882], ["Al", 0.4359, 0.3233, 0.9289], ["O", 0.7698, 0.276, 0.8171], ["O", 0.4695, 0.7483, 0.6379], ["Al", 0.1539, 0.1089, 0.529], ["O", 0.0725, 0.9788, 0.7773], ["O", 0.5334, 0.5035, 0.7528], ["O", 0.4288, 0.1273, 0.7286], ["O", 0.9481, 0.112, 0.8318], ["O", 0.0872, 0.2983, 0.9373], ["Al", 0.2923, 0.4197, 0.6834], ["O", 0.2326, 0.9789, 0.5373], ["O", 0.5364, 0.4991, 0.6235], ["O", 0.194, 0.0512, 0.9528], ["O", 0.6436, 0.6303, 0.8829], ["O", 0.4635, 0.9363, 0.6784], ["Al", 0.3532, 0.4669, 0.8513], ["O", 0.8879, 0.884, 0.4724], ["Al", 0.9664, 0.6532, 0.8625], ["O", 0.3522, 0.5672, 0.6821], ["Al", 0.8962, 0.6498, 0.7777], ["Al", 0.1421, 0.5392, 0.8034], ["O", 0.5053, 0.9382, 0.7707], ["O", 0.6732, 0.2406, 0.508], ["O", 0.0369, 0.8201, 0.5327], ["Al", 0.8962, 0.0798, 0.8824], ["O", 0.8274, 0.9637, 0.782], ["O", 0.4375, 0.1115, 0.8303], ["Al", 0.8372, 0.3315, 0.8648], ["Al", 0.2612, 0.6636, 0.72], ["Al", 0.9376, 0.8542, 0.9261], ["O", 0.846, 0.725, 0.6655], ["O", 0.4099, 0.3393, 0.5816], ["Al", 0.0932, 0.8203, 0.8036], ["Al", 0.3835, 0.9657, 0.5337], ["O", 0.7298, 0.0732, 0.9507], ["O", 0.8493, 0.8974, 0.5643], ["O", 0.1162, 0.3879, 0.7798], ["Si", 0.5952, 0.1213, 0.5147], ["O", 0.4543, 0.1204, 0.5327], ["Al", 0.9674, 0.5404, 0.5827], ["Al", 0.0028, 0.9316, 0.5715], ["O", 0.2546, 0.4611, 0.513], ["O", 0.6922, 0.8465, 0.6142], ["Al", 0.8089, 0.1293, 0.7969]]}, "definitions": "The barrier for holes is the channel's valence edge less the insulator's, and that for electrons is the insulator's conduction edge less the channel's. By our own rule, the glass's valence edge passes over one filled level for every 20 anions, which in oxides usually puts it 0.2 to 0.7 eV under the highest, and with nitrogen can put it further. Its conduction edge passes over up to as many empty levels that are spread over fewer than ten atoms.", "run_times": ["r²SCAN and HSE06 on the channel's crystal in our DFT code (8 atoms): 46 s on 16 vCPUs (Intel Xeon).", "melt, quench and vibrations of the glass with PET-MAD, 6 runs (125 atoms): 2,697 to 4,099 s each on 4 vCPUs (AMD EPYC).", "r²SCAN relaxation of the glass in our DFT code, 6 runs (125 atoms): 99 to 333 s each on 16 vCPUs (AMD EPYC, Intel Xeon).", "levels of the glass in our DFT code, once with HSE06 and twice with dielectric-dependent PBE0, 6 runs (125 atoms): 133 to 356 s each on 16 vCPUs (AMD EPYC, Intel Xeon).", "melt and quench of the insulator on the channel with PET-MAD, 10 runs (253 atoms): 707 to 1,583 s each on 16 vCPUs (Intel Xeon).", "r²SCAN relaxation of the stack in our DFT code, 10 runs (253 atoms): 194 to 697 s each on 16 vCPUs (Intel Xeon)."]}